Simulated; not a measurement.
{"formula": "Ti9NbAl2", "space_group": "P4/mmm", "property": "Bader charges", "method": {"name": "r²SCAN, with Bader's analysis of the density", "program": "our DFT code", "known_error": "In our tests on over 100 crystals, our DFT code's and VASP's mean charges of an element differed by 0.01 e in the median, and by about 0.3 e at most, in perchlorates, where our DFT code's match a calculation with all the electrons."}, "notes": ["Sites are numbered by element in the order of the structure's list, and are given only where an element's atoms differ by 0.05 e or more.", "A Bader charge is not an oxidation state: in a salt it's usually smaller, and in an alloy it also counts how the atoms share the space.", "Our own script averages the atoms' charges, and gives any maximum of the density on a bond between two like atoms of a non-metal or metalloid to those atoms.", "Electrons between the atoms, as in an electride, count as an atom's unless the density has a maximum there."], "caution": "The crystal's structure or ground state is in some doubt; see the notes after the results.", "values": {"mean_charges_e": {"Ti": 0.49, "Nb": -1.65, "Al": -1.38}, "charges_of_unlike_sites_e": {"Ti1": 0.64, "Ti2": 0.44, "Ti3": 0.36, "Ti4": 0.53}, "mean_basin_volumes_Å3": {"Ti": 14.5, "Nb": 27.1, "Al": 22.5}}, "structure": {"cell": {"a": 4.054, "c": 12.332}, "sites": [["Ti", "1a", 0, 0, 0], ["Ti", "2e", 0, 0.5, 0.5], ["Ti", "2g", 0, 0, 0.3379], ["Ti", "4i", 0, 0.5, 0.172], ["Nb", "1c", 0.5, 0.5, 0], ["Al", "2h", 0.5, 0.5, 0.3351]], "relaxed_in": "r²SCAN", "starting_structure": "a calculated one from the Alexandria database"}, "ground_state": {"method": "r²SCAN", "program": "our DFT code", "energy_above_hull_meV_per_atom": 63, "magnetic_order": "antiferromagnetic"}, "notes_on_the_results": {"notes": ["The remaining notes are on the crystal's structure and ground state.", "DFT often gives a metal weak moments that the real one lacks, so this one's may not be real."]}, "run_times": {"this_property": ["Our DFT code, r²SCAN single point with Bader charges (12 atoms, 432 k-points, spin-polarised): 64 s on 16 vCPUs (AMD EPYC)."]}}